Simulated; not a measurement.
{"formula": "Ca(BC4N4)2·3H2O", "space_group": "P-1", "property": "refractive index and optical absorption", "method": {"name": "r²SCAN+rVV10 by independent particles, moved to HSE06's gap, without excitons, local fields, phonons or spin–orbit coupling", "program": "dft", "known_error": "In our tests on 54 crystals with direct gaps over 1.2 eV, it missed the refractive index measured below the gap by 3% on average, while Abbe numbers were about a quarter too high, and absorption near the edge was often only half the measured."}, "notes": ["Local fields would lower the index and the absorption most for light polarised perpendicular to its layers. In our tests on four layered semiconductors, that index less the one within the layers was 0.2 to 0.6 too high, so a large birefringence may be half the real one, and a small one many times too small or of the wrong sign.", "The onsets share the error of HSE06's gap. In our tests on 19 crystals other than halides to which it gave over 6 eV, HSE06 missed the measured gap, mostly an edge of absorption, by 0.65 eV on average, and was usually too narrow.", "Coordinates of k are in the reciprocal axes of the conventional cell.", "The remaining notes are on the crystal's structure and ground state.", "The gap in r²SCAN+rVV10 is typically 20 to 30% too narrow, by our tests."], "caution": "The crystal's structure or ground state is in some doubt; see the notes after the results.", "values": {"refractive_index_at_long_wavelengths": 1.55, "electronic_permittivity": 2.42, "refractive_index_at_589_nm": 1.57, "refractive_index_at_589_nm_by_polarisation": {"at 40° from a": 1.55, "at 39° from c": 1.58, "nearly perpendicular to the ac plane": 1.58}, "birefringence_at_long_wavelengths": 0.029, "birefringence_at_589_nm": 0.03, "abbe_number": 53, "onset_of_direct_absorption_at_1_per_μm_eV": 7.38, "onset_above_band_gap_eV": 0.08, "onset_of_direct_absorption_at_10_per_μm_eV": 8.15, "direct_absorption_at_589_nm_per_μm": 0, "efficiency_of_an_ideal_solar_cell_0.5_μm_thick_by_direct_absorption_percent": 0.0}, "structure": {"cell": {"a": 9.094, "b": 9.715, "c": 10.219, "alpha": 70.4, "beta": 90.97, "gamma": 64.65}, "sites": [["Ca", "2i", 0.1236, 0.4207, 0.194], ["B", "2i", 0.2666, 0.8496, 0.844], ["B", "2i", 0.4471, 0.7783, 0.3598], ["C", "2i", 0.1735, 0.9529, 0.6846], ["C", "2i", 0.1799, 0.755, 0.9418], ["C", "2i", 0.2702, 0.9808, 0.9022], ["C", "2i", 0.3401, 0.9721, 0.2896], ["C", "2i", 0.3333, 0.699, 0.4298], ["C", "2i", 0.4066, 0.2634, 0.5238], ["C", "2i", 0.4486, 0.7262, 0.8423], ["C", "2i", 0.4777, 0.2997, 0.752], ["O", "2i", 0.049, 0.6886, 0.6906], ["O", "2i", 0, 0.6058, 0.3148], ["O", "2i", 0.1496, 0.3948, 0.9607], ["N", "2i", 0.1182, 0.0367, 0.5673], ["N", "2i", 0.1255, 0.6826, 0.0211], ["N", "2i", 0.2606, 0.0861, 0.9356], ["N", "2i", 0.2638, 0.1132, 0.2451], ["N", "2i", 0.2499, 0.6398, 0.4753], ["N", "2i", 0.3016, 0.294, 0.4379], ["N", "2i", 0.4205, 0.3642, 0.8281], ["N", "2i", 0.4187, 0.3537, 0.1674], ["H", "2i", 0.012, 0.2067, 0.3899], ["H", "2i", 0.0776, 0.2808, 0.7398], ["H", "2i", 0.0699, 0.6078, 0.3863], ["H", "2i", 0.1356, 0.6235, 0.6513], ["H", "2i", 0.1837, 0.281, 0.9705], ["H", "2i", 0.2404, 0.4138, 0.9231]], "relaxed_in": "r²SCAN+rVV10", "starting_structure": "a measured one from the Crystallography Open Database"}, "ground_state": {"method": "r²SCAN+rVV10", "program": "dft", "energy_above_hull_meV_per_atom": 431, "magnetic_order": "none"}, "notes_on_the_results": {"notes": ["Every transition is moved up by 1.47 eV, which makes the least direct gap 7.31 eV, as in HSE06. That is also its band gap, to within 0.02 eV.", "The transition across r²SCAN+rVV10's least direct gap, at the zone-boundary point k = (0.5, 0, 0), is weak: its Kane energy 2|p|²/m is 0.06 eV, as a mean over polarisations. The first transition at that point whose mean Kane energy is 1 eV or more lies 0.92 eV higher.", "Some polarisation reaches 1 per μm at 7.31 eV, and at 7.81 eV all of them do, a spread of 0.50 eV. The first polarisation lies at 50° from b and the last at 30° from b, 70° apart. In between, the strongest absorption falls back to 1.5 per μm, at 7.54 eV.", "Up to 14 eV, the mean ε₂, smoothed, has peaks of 7.2 at 9.0 eV, 2.1 at 11.2 eV and 3.2 at 13.5 eV.", "The remaining notes are on the crystal's structure and ground state.", "The crystal's relaxation moved far from the starting structure.", "Its volume ends 9% smaller than in the measured structure from which it began. The calculation leaves out thermal and zero-point expansion."]}, "run_times": {"this_property": ["HSE06 single point with band energies (56 atoms, 8 k-points, bands at 4 k-points): 39 s on 32 vCPUs (AMD EPYC).", "r²SCAN+rVV10 single point with independent-particle optics, 2 runs (56 atoms, 3×3×3 k-mesh): 47 s (1 k-point for the optics, 122 empty bands) and 14 min (184 empty bands) on 16 vCPUs (AMD EPYC).", "Together these used 4.3 vCPU-hours."]}}